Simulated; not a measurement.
{"formula": "Sc3PtAu2", "space_group": "P4/mmm", "property": "Mössbauer parameters", "of": {"nucleus": "197Au"}, "method": {"name": "r²SCAN", "program": "dft", "known_error": "Those of linear gold(I) were 11 to 38% too small, and those of square-planar gold(III) up to 1.9 mm/s off, most of all where the measured one is near zero."}, "notes": ["Spin–orbit coupling is left out, which can move the gradients at and beside Pt and Au. In our tests it moved some heavy elements' by next to nothing, and Bi's in Bi₂Se₃ by over half.", "The line was fitted to shifts from −1.47 to +2.45 mm/s, so one outside that range may be further off."], "structure": {"cell": {"a": 3.341, "c": 10.112}, "sites": [["Sc", "1a", 0, 0, 0], ["Sc", "2g", 0, 0, 0.3417], ["Pt", "1d", 0.5, 0.5, 0.5], ["Au", "2h", 0.5, 0.5, 0.1713]], "relaxed_in": "r²SCAN", "starting_structure": "a calculated one from the Alexandria database"}, "values": {"sites": {"Au": {"isomer_shift_mm_per_s": null, "quadrupole_splitting_mm_per_s": 0.1, "Vzz_1e21_V_per_m2": 0.91, "asymmetry": 0, "Vzz_axis": "along c"}}}, "ground_state": {"method": "r²SCAN", "program": "dft", "energy_above_hull_meV_per_atom": 7, "magnetic_order": "none"}, "notes_on_the_results": {"notes": ["The parameters are for atoms at rest. Velocities are for the γ ray of 77.3 keV. The splitting has the sign of eQVzz, for the ground level's tabulated quadrupole moment Q of +547 mb (Stone, IAEA, INDC(NDS)-0833, 2021).", "At Au the isomer shift comes out as +5.68 mm/s.", "At Au, a coarser mesh of k-points changes the quadrupole splitting by 0.02 mm/s.", "By Löwdin's projections in the DFT code, Au's d orbitals hold 9.60 electrons, and dxy + dx²−y² − (dxz + dyz)/2 − dz² is 0.00, with z along the axis of Vzz. These counts move charge from anions to cations, so they compare only between sites with like neighbours, and to about 0.03 electron. A positive imbalance makes Vzz more positive, but uneven p orbitals, which aren't counted, often outweigh it.", "The isomer shift is against a source in Pt, from the density at the nucleus by a straight line that is fitted to the measured shifts of 12 sites. It misses those by nearly a fifth of their range, so the shift isn't given as a value."]}, "run_times": {"this_property": ["r²SCAN single point with electric field gradients (6 atoms, 3,468 k-points): 84 s on 4 vCPUs (Intel Xeon).", "r²SCAN single point with electric field gradients on a coarser k-mesh as a check (6 atoms, 1,600 k-points): 25 s on 4 vCPUs (Intel Xeon).", "r²SCAN single point (6 atoms, 768 k-points): 17 s on 4 vCPUs (AMD EPYC).", "Together these used 8.4 vCPU-minutes."]}}